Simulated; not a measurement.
{"formula": "YMg12", "space_group": "I4/mmm", "property": "plasma frequency and Fermi velocity", "method": {"name": "r²SCAN", "program": "The DFT code and BoltzTraP2 26.3.1", "known_error": "In our tests on 28 metals, its plasma frequencies missed the measured ones by 13% in the median and were mostly too high, most of all in the magnets Fe and FeSn, at 1.7 and 2.6 times the measured."}, "notes": ["BoltzTraP2 interpolated the bands from 1188 irreducible k-points. The sums over the Fermi surface are at 300 K, without spin–orbit coupling. The plasma frequency is Drude's, unscreened. All electrons are taken to have one mean free path λ, which isn't calculated. Correlations that make electrons heavier are left out."], "values": {"plasma_frequency_eV": 4.53, "rms_fermi_velocity_1e5_m_per_s": 7.19, "resistivity_times_mean_free_path_1e-16_ohm_m2": 18.4, "lowest_plasma_frequency_eV": 4.05, "highest_plasma_frequency_eV": 5.38, "resistivity_times_mean_free_path_along_best_axis_1e-16_ohm_m2": 13.8, "resistivity_times_mean_free_path_along_worst_axis_1e-16_ohm_m2": 22.2}, "structure": {"cell": {"a": 10.218, "c": 5.869}, "sites": [["Y", "2a", 0, 0, 0], ["Mg", "8f", 0.25, 0.25, 0.25], ["Mg", "8i", 0.3511, 0, 0], ["Mg", "8j", 0.2892, 0.5, 0]], "relaxed_in": "r²SCAN", "starting_structure": "a calculated one from the Alexandria database"}, "ground_state": {"method": "r²SCAN", "program": "dft", "energy_above_hull_meV_per_atom": 7, "magnetic_order": "none"}, "notes_on_the_results": {"notes": ["The plasma frequency is 4.05 eV in the ab plane and 5.38 along c, with a root mean square of 4.53. On their own k-mesh, these sums have 0.36 states per eV and atom at the Fermi level.", "The resistivity times λ is 22.2 × 10⁻¹⁶ Ω m² in the ab plane and 13.8 along c, with a harmonic mean of 18.4."]}, "run_times": {"this_property": ["r²SCAN single point with band energies (13 atoms, 160 k-points, bands at 36 k-points): 14 s on 4 vCPUs (AMD EPYC).", "r²SCAN single point with band energies, 8 runs (13 atoms, 160 k-points): from 9 s (bands at 84 k-points) to 37 s (bands at 1,188 k-points) on 16 vCPUs (AMD EPYC), summing to 2.2 min.", "BoltzTraP2, band interpolation and Boltzmann transport, 5 runs (13 atoms): from 7 s (8 bands, 453 irreducible k-points) to 13 s (8 bands, 1,188 irreducible k-points) on 4 vCPUs (AMD EPYC), summing to 45 s.", "Together these used 39 vCPU-minutes."]}}